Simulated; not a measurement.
{"formula": "HgCd2O3", "space_group": "R-3m", "property": "quasiparticle band gap", "method": {"name": "G₀W₀ from r²SCAN with the DFT code's correction for the incomplete basis, without phonons or spin–orbit coupling, but for the values that name the coupling", "program": "The DFT code, with the basis correction from", "known_error": "In our tests on 12 compounds of Cd, G₀W₀ from r²SCAN with the basis correction and the self-energy's diagonal alone missed 12 measured band gaps by 0.1 eV on average (by 4% in the median) and by 0.3 at worst, and was too wide in 5 and too narrow in 7. Spin–orbit coupling was included in those tests. No compound of Hg was in those tests. No compound in those tests contains O, or has a measured gap over 2.58 eV, so the error may be larger here."}, "notes": ["For the gap with spin–orbit coupling, each band edge is moved as the coupling moves it in r²SCAN.", "Excitons absorb light below this gap: by some tens of meV in a covalent semiconductor, by up to several tenths of an eV in an oxide, and by 1 to 4 eV where molecular ions or separate groups, such as NO₂⁻ or VO₄³⁻, hold them.", "Coordinates of k are in the reciprocal axes of the conventional cell."], "caution": "Some of these results are doubtful; see the notes after them.", "structure": {"cell": {"a": 3.42, "c": 26.827}, "sites": [["Hg", "3a", 0, 0, 0], ["Cd", "6c", 0, 0, 0.2161], ["O", "3b", 0, 0, 0.5], ["O", "6c", 0, 0, 0.0736]], "relaxed_in": "r²SCAN", "starting_structure": "a calculated one from the Alexandria database"}, "values": {"band_gap_eV": 1.41, "gap_type": "indirect", "valence_top_at": "zone-boundary point k = (0.5, 0, 0.5)", "conduction_bottom_at": "Γ", "least_direct_gap_eV": 1.54, "least_direct_gap_at": "Γ", "numerical_error_eV": 0.25, "quasiparticle_weight_at_valence_top": 0.72, "quasiparticle_weight_at_conduction_bottom": 0.8, "gap_between_the_same_states_in_r²SCAN_eV": 0.43, "gap_between_the_same_states_with_bare_exchange_eV": 8.5, "band_gap_with_spin_orbit_eV": 1.44, "least_direct_gap_with_spin_orbit_eV": 1.57}, "ground_state": {"method": "r²SCAN", "program": "dft", "energy_above_hull_meV_per_atom": 7, "band_gap_eV": 0.43, "band_gap_with_spin_orbit_eV": 0.46, "magnetic_order": "none"}, "notes_on_the_results": {"notes": ["In r²SCAN the valence-band top is at the zone-boundary point k = (0, 0, 1.5), where G₀W₀'s band is too near its own top to tell which is higher.", "On 128 k-points, with the screening and the empty bands cut off at 100 eV, G₀W₀'s gap is an unconverged 0.88 eV between the final edge states. Extrapolating the mesh, from 64 and 128 points, changes that by +0.06 eV. The DFT code's own correction for the incomplete basis, taken from two further runs on that finer mesh, one without it and one with it and with the program's own choice of bands and screening cutoff, changes it by +0.47 eV. The numerical error is about ±0.25 eV, mostly from the basis. The basis's share of that error isn't measured for this crystal, but is taken as 40% of the correction, and at least 0.25 eV.", "The compact d levels of Cd and Hg converge very slowly with the basis in GW, so where they form a band edge, the gap rests on the DFT code's correction for that basis, and may be off by a few tenths of an eV. Its accuracy isn't established for Cd and Hg, where the error may be larger.", "As is usual, this G₀W₀ takes only the self-energy's diagonal, and linearises the quasiparticle equation. The weights Z are from the runs without the basis correction.", "The DFT code gives the quasiparticle levels and their correction for the basis, and our own scripts extrapolate them in k-points and interpolate them onto a denser mesh of k-points."]}, "run_times": {"this_property": ["G₀W₀@r²SCAN quasiparticle energies with their ground state, 2 runs (6 atoms, 245 bands, 100 eV screening cutoff): 8 s (64 k-points) and 15 s (128 k-points) on 4 vCPUs (AMD EPYC).", "r²SCAN single point with band energies (6 atoms, 338 k-points, bands at 16 k-points): 8 s on 4 vCPUs (Intel Xeon 6975P-C).", "G₀W₀@r²SCAN quasiparticle energies without the basis correction, with their ground state (6 atoms, 128 k-points, 245 bands, 100 eV screening cutoff): 26 s on 4 vCPUs (Intel Xeon).", "G₀W₀@r²SCAN quasiparticle energies with the basis correction, with their ground state (6 atoms, 128 k-points, 175 bands, 100 eV screening cutoff): 27 s on 4 vCPUs (Intel Xeon).", "r²SCAN+SOC single point with band energies (6 atoms, 169 k-points, with a search for the band edges over many further k-points): 19 s on 4 vCPUs (Intel Xeon 6975P-C).", "Together these used 6.9 vCPU-minutes."]}}